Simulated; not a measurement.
{"formula": "Ca7Mg2N6", "space_group": "C2/m", "property": "effective masses", "method": {"name": "r²SCAN without spin–orbit coupling or phonons, as the bare bands' conductivity masses, averaged over each edge's carriers at 300 K", "program": "The DFT code and BoltzTraP2 26.3.1", "known_error": "We have no test on bands as narrow as its holes', whose masses depend strongly on the functional, and whose real carriers often hop as small polarons, while in our tests the electrons' masses of 12 semiconductors were 8% off HSE06's."}, "notes": ["A carrier's mass is the harmonic mean over directions.", "The distance to the next band is the least at one k-point, among the states within 0.1 eV of the edge.", "Coordinates of k are in the reciprocal axes of the conventional cell.", "The remaining notes are on the crystal's structure and ground state.", "The gap in r²SCAN is typically 20 to 30% too narrow, by our tests."], "structure": {"cell": {"a": 6.076, "b": 12.546, "c": 6.393, "beta": 94.23}, "sites": [["Ca", "2a", 0, 0, 0], ["Ca", "4h", 0, 0.123, 0.5], ["Ca", "8j", 0.1515, 0.328, 0.8261], ["Mg", "4i", 0.3786, 0, 0.6721], ["N", "4i", 0.2568, 0, 0.3416], ["N", "8j", 0.2412, 0.3554, 0.1966]], "relaxed_in": "r²SCAN", "starting_structure": "a calculated one from the Alexandria database"}, "values": {"electron_mass_mₑ": 0.33, "electron_masses_by_direction_mₑ": {"at 19° from [10−1]": 0.26, "along b": 0.36, "at 22° from [101]": 0.39}, "electron_density_of_states_mass_mₑ": 0.32, "effective_density_of_conduction_states_at_300_K_per_cm3": 4.5e+18, "conduction_bottom_at": "Γ", "distance_to_the_next_conduction_band_eV": 1.4, "hole_mass_mₑ": 3.0, "hole_masses_by_direction_mₑ": {"at 3° from [101]": 1.9, "along b": 3.2, "at 6° from [10−1]": 6.7}, "hole_density_of_states_mass_mₑ": 4.1, "effective_density_of_valence_states_at_300_K_per_cm3": 2.1e+20, "valence_top_at": "zone-boundary point k = (0, 1, 0.5)", "distance_to_the_next_valence_band_eV": 0.03}, "ground_state": {"method": "r²SCAN", "program": "dft", "energy_above_hull_meV_per_atom": 81, "magnetic_order": "none"}, "run_times": {"this_property": ["r²SCAN single point with band energies, 5 runs (15 atoms, 36 k-points): from 8 s (bands at 77 k-points) to 14 s (bands at 320 k-points) on 16 vCPUs (AMD EPYC), summing to 55 s.", "BoltzTraP2, band interpolation and Boltzmann transport (15 atoms, 7 bands, 598 irreducible k-points): 6 s on 4 vCPUs (AMD EPYC).", "Together these used 15 vCPU-minutes."]}}